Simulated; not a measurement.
{"material": "Fe₄Al₁₃ with Pt on 2 of 8 Fe sites and In on 13 of 26 Al sites", "family": "alloyed compounds of solder joints and wire bonds", "design": {"compound": "Fe4Al13", "pad_additive": "Pt", "pad_percent": 30, "solder_additive": "In", "solder_percent": 50}, "method": "r²SCAN with PAW at 550 eV and 0.25 eV of Methfessel–Paxton smearing, on a k-mesh that stands for a block about 54 Å wide (80 Å for cells of up to eight atoms). The cell and atoms are relaxed within their starting symmetry, from a measured structure or a listed one that a learned potential may have relaxed. Additives sit where the learned potential PET-MAD, by relaxing candidates, finds them lowest. The elements and rivals were relaxed beforehand in the same way. Where a crystal has no moments and its bands overlap by under 0.4 eV, its gap is given too, in r²SCAN and HSE06, without spin–orbit coupling.", "check_against_measurements": {"summary": "For plain compounds the change of volume passed its check against diffraction, where differences between two missed by 1.6 percentage points (root mean square, 106 crystals), or 2.1 for those of Fe and Co (19). So did an additive's effect on it in alloys without Fe or Co, missing by 0.8 in 10 series. The heat was compared with calorimetry on 52 crystals, and on 11 additions, whose effects it missed by 3.7 kJ for each mole of atoms, against a bar of 2.5, and the energy above rivals is unchecked.", "properties": {"change of volume": {"bar": "missed, with an error in an additive's effect of 1.01 percentage points in alloys with Fe or Co, the only ones that missed, against a bar of 1 and 1.7 for predicting no change", "least_change_taken_as_resolved": "2.2 percentage points"}, "heat of reaction": {"bar": "missed, with an error in a change of 11 kJ for each mole of atoms, against a bar of 8 and 27 for predicting no change", "least_change_taken_as_resolved": "11.1 kJ/mol of atoms"}}}, "no_result": "The electrons did not reach self-consistency.", "run_times": ["search of arrangements with the learned potential PET-MAD (34 atoms): 565 s on 16 vCPUs (AMD EPYC).", "a step, with no result: 2,849 s on 16 vCPUs (AMD EPYC)."]}